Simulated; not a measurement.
{"formula": "Sr2MgGe2O7", "space_group": "P-42_1m", "property": "point defect", "of": {"defect": "interstitial H"}, "method": {"name": "r²SCAN supercell at one k-point, searched from several starting structures in PBEsol, corrected for its size, and set against HSE06's band edges", "program": "VASP 6.6.1, with our DFT code for the band edges and the permittivity, and pydefect 0.10.1 for the correction", "known_error": "Hydrogen's levels were 0.07 eV from measured ones on average in eight semiconductors, though in wide gaps it came out deep where a shallow state is also seen; formation energies were 0.5 eV off for Schottky and Frenkel pairs, nearly all in halides, and a like calculation of neutral oxygen vacancies was 0.8 eV off."}, "notes": ["Charges from +1 to −1 were calculated, in a supercell of 48 atoms whose images lie 9.8 Å apart. There, at one mean-value k-point, away from Γ, VASP relaxed eleven defect structures with PBEsol, and then, with r²SCAN, the best at each charge that the defect held. A relaxation stops, often at its first step in the second functional, once it is predicted to gain under 4 meV more in the first or 8 meV in the second, and that gain is counted. One that runs out of steps may have up to 50 meV left. The size correction (after Kumagai and Oba) uses a static permittivity of 7.1 to 9.6 by axis.", "Only its likeliest places were calculated, so a lower one may have been missed. Only the nearest neighbours are listed, so longer bonds may be left out. HSE06 often makes so wide a gap too narrow, by a few tenths of an eV or, in the widest, by over 2 eV, so levels may lie further from one edge or both than is given, and one just inside the true gap may be missed. The edges' error also passes into the formation energies of charged states, and of those with a shallow or localised carrier.", "The remaining notes are on the crystal's structure and ground state.", "The gap in r²SCAN is typically 20 to 30% too narrow, by our tests."], "caution": "Some of these results are doubtful; see the notes after them.", "values": {"host_band_gap_eV": 5.49, "stable_charges": [1, -1], "further_charges_may_be_stable": true, "transition_levels": [{"charges": "+1/-1", "above_valence_band_eV": 4.01, "below_conduction_band_eV": 1.48}], "formation_energy_with_fermi_level_at_valence_band_top_eV": {"+1": -2.34, "-1": 5.69}, "formation_energy_with_fermi_level_in_mid_gap_eV": 0.41, "growth_for_these_energies": {"favours_the_defect": "most", "chemical_potentials_from_elements_at_0_K_eV": {"H": -0.71}, "in_equilibrium_with": ["H₂ gas at 1000 K and 1 bar"]}}, "structure": {"cell": {"a": 8.175, "c": 5.318}, "sites": [["Sr", "4e", 0.1652, 0.6652, 0.4917], ["Mg", "2a", 0, 0, 0], ["Ge", "4e", 0.3572, 0.8572, 0.0505], ["O", "2c", 0, 0.5, 0.817], ["O", "4e", 0.3615, 0.8615, 0.7261], ["O", "8f", 0.0816, 0.1783, 0.7949]], "relaxed_in": "r²SCAN", "starting_structure": "a calculated one from the Materials Project"}, "ground_state": {"method": "r²SCAN", "program": "our DFT code", "energy_above_hull_meV_per_atom": 0, "magnetic_order": "none"}, "notes_on_the_results": {"notes": ["Aligned by the mean electrostatic potential, HSE06's valence-band top lies 0.80 eV below r²SCAN's, and its conduction-band bottom 0.30 eV above r²SCAN's, whose gap is 4.39 eV with the supercell's settings. Unless it is said below, a deep level stays put while those edges move, so its depth changes by that edge's shift.", "The level (+1/−1) takes more than one electron at once, but there the charge 0 lies 0.06 eV higher with its electron self-trapped (and its self-interaction taken out), so near that a negative U isn't shown.", "At a charge of +1, it has 1 O at 1.01 Å. At a charge of −1, it has 1 Ge at 1.71 Å and 1 Sr at 2.49 Å.", "The following capture's numbers are only for information, and aren't settled, since one of its two states is never stable. At a charge of 0 the defect can capture a hole from the valence-band top, which frees 4.07 eV. The atoms then move, by 4.9 amu^½ Å in mass-weighted distance, and give 2.25 eV to phonons, so the emission peaks at 1.82 eV. Of that relaxation, 0.45 eV is the correction for the cell's size, mostly for the ions' polarisation beyond it. The motion and its forces are only those within the cell. By the forces that set off that motion, the phonons' mean energy is 53 meV, and so the Huang–Rhys factor is 43. That makes the band 0.81 eV wide at half its height in the cold, and 0.92 eV at 300 K. The two states' parabolas cross 0.37 eV up, which is the classical barrier to capture without light. Any error in HSE06's gap passes into these energies. This capture is at the level (+1/0), 4.07 eV above the valence-band top and 1.42 eV below the conduction-band bottom. That isn't among the levels above, since the state at a charge of 0 misses being stable by 0.06 eV where it comes nearest. In that state the electron traps itself. 35% of its orbital is on one Ge, with 52% in all on three O nearby. The Ge's 4 bonds to O, of 1.73 to 1.81 Å, lengthen by between 0.06 and 0.23 Å. The Ge moves 0.31 Å relative to those neighbours.", "At a charge of −1 at least one starting structure didn't settle, or rearranged the whole cell, and is left out.", "With the Fermi level at the valence-band top, the formation energy is 1.73 eV at a charge of 0. By these runs that charge is never stable.", "H₂ is taken as no richer than at 1000 K and 1 bar, and all else is at 0 K. Steam and hydrogen's other gaseous compounds are counted only as solids at 0 K, so in a crystal that hydrogen reduces easily the true formation energy is higher. With the Fermi level less than 2.34 eV above the valence-band top its energy is below zero, so it would form until it had pushed the Fermi level back."]}, "run_times": {"this_property": ["Our DFT code, r²SCAN single point (24 atoms, 24 k-points): 16 s on 4 vCPUs (AMD EPYC).", "Our DFT code, HSE06 single point with band energies (24 atoms, 16 k-points, bands at 2 k-points): 69 s on 16 vCPUs (AMD EPYC).", "Our DFT code, r²SCAN single point with band energies (24 atoms, 54 k-points, bands at 4 k-points): 33 s on 4 vCPUs (AMD EPYC).", "Our DFT code, r²SCAN DFPT Γ-point phonons, permittivity and Born charges with their ground state (24 atoms, 24 k-points, further k-points of its own for the field's response): 78 s on 16 vCPUs (AMD EPYC).", "pydefect, finite-size charge corrections, 15 runs: 2 to 3 s each on 4 vCPUs (AMD EPYC), summing to 35 s.", "Its runs, timed or not, include those on the perfect crystal, and any on an element, but not those behind its hull of competing phases."]}}